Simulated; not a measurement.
{"formula": "LaY2Pd2AgIn3", "space_group": "Amm2", "property": "plasma frequency and Fermi velocity", "method": {"name": "r²SCAN", "program": "The DFT code and BoltzTraP2 26.3.1", "known_error": "In our tests on 28 metals, its plasma frequencies missed the measured ones by 13% in the median and were mostly too high, most of all in the magnets Fe and FeSn, at 1.7 and 2.6 times the measured."}, "notes": ["BoltzTraP2 interpolated the bands from 189 irreducible k-points. The sums over the Fermi surface are at 300 K, without spin–orbit coupling. The plasma frequency is Drude's, unscreened. All electrons are taken to have one mean free path λ, which isn't calculated. Correlations that make electrons heavier are left out."], "values": {"plasma_frequency_eV": 3.26, "rms_fermi_velocity_1e5_m_per_s": 4.08, "resistivity_times_mean_free_path_1e-16_ohm_m2": 21.7, "lowest_plasma_frequency_eV": 2.4, "highest_plasma_frequency_eV": 4.45, "resistivity_times_mean_free_path_along_best_axis_1e-16_ohm_m2": 12.2, "resistivity_times_mean_free_path_along_worst_axis_1e-16_ohm_m2": 36.7}, "structure": {"cell": {"a": 3.884, "b": 13.584, "c": 7.863}, "sites": [["La", "2a", 0, 0, 0], ["Y", "4d", 0, 0.205, 0.3805], ["Pd", "4e", 0.5, 0.1689, 0.0848], ["Ag", "2a", 0, 0, 0.5861], ["In", "2b", 0.5, 0, 0.3294], ["In", "4e", 0.5, 0.1355, 0.7141]], "relaxed_in": "r²SCAN", "starting_structure": "a calculated one from the Open Quantum Materials Database"}, "ground_state": {"method": "r²SCAN", "program": "dft", "energy_above_hull_meV_per_atom": 24, "magnetic_order": "none"}, "notes_on_the_results": {"notes": ["The plasma frequency is 4.45 eV along a, 2.52 along b and 2.40 along c, with a root mean square of 3.26. On their own k-mesh, these sums have 0.56 states per eV and atom at the Fermi level.", "The resistivity times λ is 12.2 × 10⁻¹⁶ Ω m² along a, 33.9 along b and 36.7 along c, with a harmonic mean of 21.7."]}, "run_times": {"this_property": ["r²SCAN single point with band energies (9 atoms, 224 k-points, bands at 73 k-points): 39 s on 4 vCPUs (AMD EPYC).", "r²SCAN single point with band energies, 2 runs (9 atoms, 224 k-points): 16 s (bands at 189 k-points) and 37 s (bands at 320 k-points) on 16 vCPUs (AMD EPYC).", "BoltzTraP2, band interpolation and Boltzmann transport, 2 runs (9 atoms, 6 bands): 6 s (73 irreducible k-points) and 6 s (189 irreducible k-points) on 4 vCPUs (AMD EPYC).", "Together these used 18 vCPU-minutes."]}}